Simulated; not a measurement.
{"formula": "Sc2MgCo9", "space_group": "R-3m", "property": "relaxed structure and formation energy", "method": {"name": "r²SCAN", "program": "dft", "known_error": "On magnetic metals in our tests, it missed measured formation enthalpies by 0.08 eV per atom and volumes by 2% on average. Its competing phases and elements may have used any of our builds. Put on one zero, their energies agreed within 0.13 meV per atom in nine of ten, but about one magnetic run in fifty ended in another state."}, "notes": ["A learned potential took the relaxation's first steps, and DFT finished it. No distortion of lower symmetry was looked for, except any that an order of spins or orbitals brings, so the crystal may be unstable against one.", "The hull is built from a list of measured and predicted phases of these elements, in the same method. Most of those were relaxed by a learned potential and then loosely by DFT, which in a few left the potential's cell as it was.", "In our tests the cohesive energies of 22 transition metals missed by 0.4 eV per atom on average, and a compound carries its elements' errors in proportion.", "The states at the Fermi level are averaged over about 0.1 eV.", "A label such as Co1 counts that element's sites, in the structure's order.", "The formation energy is relative to hcp Sc (ferromagnetic in r²SCAN, unlike the real metal; the moments lower that metal by about 40 meV per Sc atom), hcp Mg and ferromagnetic fcc Co (lower in r²SCAN than its usual form).", "Our list of phases has no other structure of this formula, so none was compared.", "r²SCAN puts the magnetic metals Cr, Fe and Co too low in energy beside many of their compounds, so one that has been made can seem unstable, most of all where that element is among its competing phases. In our tests, the formation energies of CoSb, Co₂P, Zr₂Co, HfCo₂, FeGe, FeSi and Cr₃Si lay about 0.1 to 0.2 eV per atom above measured ones, but those of Pt's alloys with Cr or Fe (CrPt₃, FePt, FePt₃ and Fe₃Pt) lay about as far below.", "r²SCAN can give a metal moments that are too large, or that the real one lacks, and can choose the wrong order."], "values": {"formation_energy_eV_per_atom": -0.097, "energy_above_hull_meV_per_atom": 51, "cohesive_energy_eV_per_atom": 4.46, "band_gap_eV": 0.0, "states_at_fermi_level_per_eV_per_atom": 0.78, "unenhanced_sommerfeld_coefficient_mJ_per_K2_per_mol_of_atoms": 1.84, "density_g_per_cm3": 6.72, "volume_Å3_per_atom": 13.27, "magnetic_order": "ferromagnetic", "kind_of_order_is_decided_in_this_method": true, "net_moment_μB_per_formula_unit": 13.49, "dimensions_of_bonding": 3, "is_polar": false, "nearest_neighbours_Å": {"Co–Co": 2.4, "Sc–Co": 2.77, "Mg–Co": 2.81}, "neighbours": {"Sc": "12 Co (6 at 2.77, 3 at 2.88 and 3 at 2.90 Å), 3 Sc at 3.06 Å and 1 Mg at 3.27 Å", "Mg": "18 Co (6 at 2.81 and 12 at 3.12 Å) and 2 Sc at 3.27 Å", "Co1": "6 Co at 2.40 Å and 6 Sc at 2.88 Å [icosahedron]", "Co2": "9 Co (3 at 2.40, 3 at 2.41 and 3 at 2.81 Å) and 3 Mg at 2.81 Å", "Co3": "7 Co (2 at 2.40, 3 at 2.41 and 2 at 2.45 Å), 3 Sc (2 at 2.77 and 1 at 2.90 Å) and 2 Mg at 3.12 Å [icosahedron]"}, "lowest_mixture_of_other_formulas": [{"formula": "ScMgCo4", "space_group": "F-43m", "share_of_atoms": 0.5, "formation_energy_eV_per_atom": -0.159, "structure_is_from": "OQMD"}, {"formula": "ScCo2", "space_group": "Fd-3m", "share_of_atoms": 0.25, "formation_energy_eV_per_atom": -0.275, "structure_is_from": "the Materials Project"}, {"formula": "Co", "share_of_atoms": 0.25}], "energy_above_that_mixture_meV_per_atom": 51}, "structure": {"cell": {"a": 4.868, "c": 23.274}, "sites": [["Sc", "6c", 0, 0, 0.1404], ["Mg", "3a", 0, 0, 0], ["Co", "3b", 0, 0, 0.5], ["Co", "6c", 0, 0, 0.3339], ["Co", "18h", 0.1653, 0.8347, 0.2497]], "relaxed_in": "r²SCAN", "before_relaxation": {"source": "a calculated one from the Alexandria database", "space_group": "R-3m", "cell": {"a": 4.829, "c": 23.721}, "sites": [["Sc", "6c", 0, 0, 0.1389], ["Mg", "3a", 0, 0, 0], ["Co", "3b", 0, 0, 0.5], ["Co", "6c", 0, 0, 0.3352], ["Co", "18h", 0.164, 0.836, 0.2498]]}}, "run_times": {"relaxation_and_ground_state": ["The learned potential PET-OMat, first guess at the structure, which DFT may not use (12 atoms): 9 s on 4 vCPUs (AMD EPYC).", "r²SCAN single point, 3 runs (12 atoms, spin-polarised): from 39 s (64 k-points) to 2.4 min (196 k-points, light settings) on 4 vCPUs (Intel Xeon), summing to 4.0 min.", "r²SCAN single point, 2 runs (24 atoms, 98 k-points, spin-polarised, light settings): 30 s to 3.5 min each on 16 vCPUs.", "r²SCAN relaxation, 6 runs (spin-polarised): from 18 s (12 atoms, 256 k-points, 8 steps) to 1.9 min (12 atoms, 256 k-points, 11 steps) on 16 vCPUs (Intel Xeon), summing to 6.2 min.", "r²SCAN single point, 8 runs (12 atoms): from 14 s (196 k-points, light settings) to 42 s (196 k-points, spin-polarised, light settings) on 4 vCPUs (Intel Xeon), summing to 3.8 min.", "r²SCAN single point, 8 runs (spin-polarised): from 13 s (24 atoms, 98 k-points, light settings) to 46 s (24 atoms, 392 k-points) on 16 vCPUs (Intel Xeon), summing to 4.3 min.", "r²SCAN single point with band energies (12 atoms, 675 k-points, bands at 154 k-points, spin-polarised): 63 s on 16 vCPUs (Intel Xeon).", "Together these used 4.7 vCPU-hours."]}}